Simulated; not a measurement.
{"formula": "Fr2NpF6", "space_group": "P-3m1", "property": "magnetic ordering temperature, exchange couplings and magnons", "method": {"name": "r²SCAN+U (U = 1 eV on Np) fit to collinear orders' energies, with a classical Monte Carlo", "program": "The DFT code and UppASD 6.0.2", "known_error": "Our tests had too few crystals with such spins to give its error."}, "notes": ["These values belong to the calculated collinear order, which may well not be the real one, and another order would have others.", "The couplings are from the energies of collinear orders, with the relaxed crystal held. 12 runs were made, in cells of up to 36 atoms. The k-meshes have 12 to 36 points.", "The remaining notes are on the crystal's structure and ground state.", "Nearly all the compounds of Fr from which the hull is built are copies of like elements' compounds, so a missing competing phase is likelier than usual.", "The ground state's moments on neptunium are the spins alone, without the orbital moments that spin–orbit coupling brings. The real moments on neptunium, and their order, may be quite different, or they may vanish.", "With spin–orbit coupling a gap in r²SCAN+U is usually too narrow, so it needn't be nearer the real one than the gap without.", "r²SCAN+U can choose the wrong magnetic order, or give one to a crystal that really has none."], "caution": "Some of these results are doubtful; see the notes after them.", "values": {"curie_temperature_K": null}, "structure": {"cell": {"a": 6.726, "c": 5.055}, "sites": [["Fr", "2d", "1/3", "2/3", 0.2996], ["Np", "1a", 0, 0, 0], ["F", "6i", 0.1573, 0.8427, 0.7688]], "relaxed_in": "r²SCAN+U (U = 1 eV on Np)", "starting_structure": "a guess, made by putting other elements into another crystal's structure, with its cell estimated from like compounds, by learned potentials and a fit to DFT's volumes"}, "ground_state": {"method": "r²SCAN+U", "program": "dft", "energy_above_hull_meV_per_atom": 0, "magnetic_order": "ferromagnetic", "kind_of_order_is_decided_in_this_method": false}, "notes_on_the_results": {"notes": ["Because of the f moments of Np, none of the figures below is given as a value.", "They are fitted to E = −Σ J e·e over pairs of unit vectors, so a positive J favours parallel spins. There are 3 couplings, out to 8.4 Å, which take in those of longer bonds. The fit misses the energies by 0.00 meV per spin, where those energies span 0.01 meV per spin. The spins are Np 3.0 μB, by the orders' net moments. Spin–orbit coupling is left out, and the functional describes the f moments of Np badly, so what follows may be far from the truth.", "No coupling reaches 0.01 meV, so its spins are as good as free, and there are no values.", "The remaining notes are on the crystal's structure and ground state.", "The magnetic order is undecided, since the lowest states are too close to rank with confidence."]}, "run_times": {"this_property": ["r²SCAN+U single point, 6 runs (18 atoms, spin-polarised): from 48 s (36 k-points) to 1.8 min (24 k-points) on 4 vCPUs (Intel Xeon), summing to 8.2 min.", "r²SCAN+U single point, 6 runs (36 atoms, spin-polarised): from 30 s (12 k-points) to 94 s (18 k-points) on 16 vCPUs, summing to 7.0 min.", "Together these used 2.4 vCPU-hours."]}}